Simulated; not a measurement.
{"formula": "Rb3BiF7", "space_group": "Cm", "property": "magnetic ground state among collinear orders", "method": {"name": "r²SCAN", "program": "dft", "known_error": "On insulators without a U in our tests, it told rightly whether a magnet has a net moment or is an antiferromagnet in 124 of 135, missed measured ordered moments by 0.4 μB on average, and gave an order to 9 of 22 that really have none. Its competing phases and elements may have used any of our builds. Put on one zero, their energies agreed within 0.13 meV per atom in nine of ten, but about one magnetic run in fifty ended in another state."}, "notes": ["The moments are spins alone, and a site's is that within a sphere whose radius is about 0.4 of its atom's shortest bond.", "A label such as F1 counts that element's sites, in the structure's order.", "The values leave out spin–orbit coupling."], "caution": "Some of these results are doubtful; see the notes after them.", "values": {"magnetic_order": "antiferromagnetic", "kind_of_order_is_decided_in_this_method": true, "net_moment_μB_per_formula_unit": 0.0, "site_moments_μB": {"Bi": [0.15, -0.15], "F1": [0.09, -0.09], "F2": [0.1, -0.1], "F3": [0.1, -0.1], "F4": [0.11, -0.11], "F5": [0.1, -0.1]}, "list_of_orders": [{"order": "the ground state's order (spins opposed in all of the F4–F5 pairs at 3.20 Å, all of the F1–F4 pairs at 3.49 Å and none of the F1–F2 pairs at 4.12 Å)", "energy_meV_per_magnetic_atom": -0.7}, {"order": "spins opposed in all of the F4–F5 pairs at 3.20 Å, none of the F1–F4 pairs at 3.49 Å and all of the F1–F2 pairs at 4.12 Å", "energy_meV_per_magnetic_atom": -0.5}, {"order": "spins opposed in half of the F4–F5 pairs at 3.20 Å, half of the F1–F4 pairs at 3.49 Å and none of the F1–F2 pairs at 4.12 Å", "energy_meV_per_magnetic_atom": -0.5}, {"order": "parallel spins", "energy_meV_per_magnetic_atom": 0}]}, "structure": {"cell": {"a": 9.292, "b": 8.77, "c": 7.034, "beta": 128.25}, "sites": [["Rb", "2a", 0, 0, 0], ["Rb", "4b", 0.0072, 0.2675, 0.5673], ["Bi", "2a", 0.5493, 0, 0.116], ["F", "2a", 0.3722, 0, 0.219], ["F", "2a", 0.6937, 0, 0.964], ["F", "2a", 0.8274, 0, 0.4901], ["F", "4b", 0.1156, 0.2658, 0.2656], ["F", "4b", 0.3629, 0.154, 0.8165]], "relaxed_in": "r²SCAN", "starting_structure": "a calculated one from the Alexandria database"}, "ground_state": {"method": "r²SCAN", "program": "dft", "energy_above_hull_meV_per_atom": 43}, "notes_on_the_results": {"notes": ["By their coarse meshes of k-points, the list's energies can be several meV off.", "Spins are parallel out to 3.09 Å, and opposed in all of the F4–F5 pairs at 3.20 Å and in none of the F2–F4 pairs at 3.34 Å. Each spin is spread over several atoms or lies between them. The spin density's absolute value adds up to 1.09 μB per formula unit, and the moments within atomic spheres, without their signs, to 0.87. The state that counts as parallel spins has a net moment of 1.00 μB per formula unit.", "This is the lowest state found from 12 collinear starts. The list's distances and energies, per Bi or F atom, are from rougher runs with fewer k-points, on the structure relaxed from parallel spins. With the full k-points, and relaxed only where that promised a gain, this state lies 0.7 meV per Bi or F atom below parallel spins. Relaxing this order promised next to no gain, so its structure is the one to which the parallel start relaxed. The list leaves out the starts that lost their opposed spins, or that were compared only on other k-points, and some higher states.", "Where a spin is spread over several atoms, as here, the gap in r²SCAN was typically about half of HSE06's in our tests.", "By the formula's charges, its Bi has a partly filled s shell, so in the real crystal those ions may split into two valences, and have no moments. In our tests the lowest forms of BaBiO₃, SrBiO₃ and BiO₂ had two Bi sites and no moments."]}}